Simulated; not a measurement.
{"formula": "Gd3AsS5Cl2", "space_group": "Cc", "property": "relaxed structure and formation energy", "method": {"name": "r²SCAN", "program": "dft", "known_error": "On compounds other than oxides and halides in our tests, it missed measured formation enthalpies by 0.06 eV per atom and volumes by 1.6% on average. Its competing phases and elements may have used any of our builds. Put on one zero, their energies agreed within 0.13 meV per atom in nine of ten, but about one magnetic run in fifty ended in another state."}, "notes": ["A learned potential took the relaxation's first steps, and DFT finished it. No distortion of lower symmetry was looked for, except any that an order of spins or orbitals brings, so the crystal may be unstable against one.", "The hull is built from a list of measured and predicted phases of these elements, in the same method. Most of those were relaxed by a learned potential and then loosely by DFT, which in a few left the potential's cell as it was.", "A label such as Gd1 counts that element's sites, in the structure's order.", "Our list of phases has no other structure of this formula, so none was compared.", "The gap in r²SCAN is typically 20 to 30% too narrow, by our tests.", "r²SCAN can choose the wrong magnetic order, or give one to a crystal that really has none."], "caution": "Some of these results are doubtful; see the notes after them.", "structure": {"cell": {"a": 21.68, "b": 6.779, "c": 6.891, "beta": 98.78}, "sites": [["Gd", "4a", 0, 0.2013, 0], ["Gd", "4a", 0.1538, 0.2052, 0.6499], ["Gd", "4a", 0.3007, 0.2093, 0.1302], ["As", "4a", 0.4549, 0.189, 0.9381], ["S", "4a", 0.0324, 0.4273, 0.6679], ["S", "4a", 0.0739, 0.0551, 0.3302], ["S", "4a", 0.2299, 0.0572, 0.3924], ["S", "4a", 0.3858, 0.057, 0.4685], ["S", "4a", 0.4198, 0.4187, 0.1332], ["Cl", "4a", 0.1628, 0.3996, 0.0079], ["Cl", "4a", 0.2878, 0.402, 0.7709]], "relaxed_in": "r²SCAN", "before_relaxation": {"source": "a guess, made by putting other elements into another crystal's structure, and relaxing or resizing it with learned potentials", "space_group": "Cc", "cell": {"a": 21.637, "b": 6.787, "c": 6.901, "beta": 98.78}, "sites": [["Gd", "4a", 0, 0.2011, 0], ["Gd", "4a", 0.1541, 0.2058, 0.6473], ["Gd", "4a", 0.3004, 0.2095, 0.1281], ["As", "4a", 0.4545, 0.1905, 0.9409], ["S", "4a", 0.0324, 0.4268, 0.6673], ["S", "4a", 0.0742, 0.0533, 0.3279], ["S", "4a", 0.2299, 0.0572, 0.3897], ["S", "4a", 0.3857, 0.0562, 0.4686], ["S", "4a", 0.4195, 0.4191, 0.1362], ["Cl", "4a", 0.1633, 0.3986, 0.0072], ["Cl", "4a", 0.2879, 0.4009, 0.7695]]}}, "values": {"formation_energy_eV_per_atom": -1.937, "energy_above_hull_meV_per_atom": 0, "cohesive_energy_eV_per_atom": 4.87, "band_gap_eV": 2.42, "gap_is_direct": false, "least_direct_gap_eV": 2.49, "density_g_per_cm3": 5.16, "volume_Å3_per_atom": 22.75, "magnetic_order": "ferrimagnetic", "kind_of_order_is_decided_in_this_method": false, "net_moment_μB_per_formula_unit": 7.0, "dimensions_of_bonding": 3, "is_polar": true, "nearest_neighbours_Å": {"As–S": 2.26, "Gd–S": 2.74, "Gd–Cl": 2.78}, "neighbours": {"Gd1": "7 S at 2.74 to 2.95 Å and 2 As at 3.39 and 3.46 Å [1 more As at 3.62 Å]", "Gd2": "3 Cl (1 at 2.78, 1 at 2.87 and 1 at 3.19 Å) and 5 S at 2.78 to 3.05 Å", "Gd3": "5 S at 2.74 to 2.94 Å and 3 Cl (1 at 2.78, 1 at 2.84 and 1 at 3.25 Å)", "As": "3 S (1 at 2.26 and 2 at 2.27 Å) and 2 Gd at 3.39 and 3.46 Å", "S1, S4 and S5": "1 As at 2.26 to 2.27 Å and 3 Gd at 2.81 to 3.05 Å", "S2 and S3": "4 Gd at 2.74 to 2.88 Å", "Cl1": "3 Gd (1 at 2.78, 1 at 2.87 and 1 at 3.25 Å, the nearest two 138° apart)", "Cl2": "3 Gd (1 at 2.78, 1 at 2.84 and 1 at 3.19 Å, the nearest two 138° apart)"}, "lowest_mixture_of_other_formulas": [{"formula": "GdSCl", "space_group": "P2_1/c", "share_of_atoms": 0.545, "formation_energy_eV_per_atom": -2.489, "structure_is_by_analogy": true}, {"formula": "As2S3", "space_group": "P2_1/c", "share_of_atoms": 0.227, "formation_energy_eV_per_atom": -0.168, "structure_is_from": "the Materials Project"}, {"formula": "Gd2S3", "space_group": "Pnma", "share_of_atoms": 0.227, "formation_energy_eV_per_atom": -2.356, "structure_is_from": "the Materials Project"}], "energy_above_that_mixture_meV_per_atom": -6}, "notes_on_the_results": {"notes": ["The lowest orders that were compared lie within 1 meV per magnetic atom of each other, so in this method the crystal would order only below about 10 K, if at all, unless other pairs of spins couple more strongly.", "Through its 7 S, Gd1 shares edges with 5 Gd and 2 As, and corners with 6 Gd and 1 As. Through its 5 S and 3 Cl, Gd2 shares a face with 1 Gd, edges with 6 Gd, and corners with 5 Gd and 1 As. Through its 5 S and 3 Cl, Gd3 shares a face with 1 Gd, edges with 5 Gd and 1 As, and corners with 5 Gd and 1 As. Through its 3 S, As shares edges with 3 Gd, and corners with 3 Gd.", "The formation energy is relative to ferromagnetic hcp Gd, black As (not its usual form), orthorhombic S₈ and Cl₂ molecules.", "The relaxed crystal is itself among the listed phases, one built by analogy with a form of Pr₃AsS₅Cl₂.", "The magnetic order is undecided, since the lowest states are too close to rank with confidence.", "The band gap is indirect, from Γ to the zone-boundary point k = (1, 0, 0). At their nearest, the two edges' k-points lie 0.29 Å⁻¹ apart. Both edges of the gap belong to the majority spin. The least direct gap within one spin lies at the zone-boundary point k = (1, 0, 0). Here k is in the reciprocal axes of the conventional cell."]}, "run_times": {"relaxation_and_ground_state": ["The learned potential PET-OMat, first guess at the structure, which DFT may not use (22 atoms): 8 s on 4 vCPUs (Intel Xeon).", "r²SCAN single point, 30 runs (spin-polarised): from 14 s (22 atoms, 15 k-points, light settings) to 91 s (44 atoms, 50 k-points) on 16 vCPUs (Intel Xeon), summing to 13 min.", "r²SCAN single point, 6 runs (22 atoms, spin-polarised, light settings): from 41 s (16 k-points) to 88 s (15 k-points) on 4 vCPUs (Intel Xeon), summing to 6.7 min.", "r²SCAN relaxation (22 atoms, 25 k-points, spin-polarised, 6 steps): 47 s on 16 vCPUs (Intel Xeon).", "r²SCAN single point with band energies, 2 runs (22 atoms, 100 k-points, spin-polarised): 72 s (bands at 10 k-points) and 1.9 min (bands at 64 k-points) on 16 vCPUs (Intel Xeon).", "Together these used 4.9 vCPU-hours."]}}